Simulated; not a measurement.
{"formula": "CaMo2O5(SeO3)2", "space_group": "P-1", "property": "spin–orbit splittings at the band edges", "method": {"name": "r²SCAN with spin–orbit coupling", "program": "dft", "known_error": "In our tests on 11 semiconductors with no atom heavier than tellurium, r²SCAN's split-off energies were typically 5% under the measured ones (in Carrier and Wei, arXiv:cond-mat/0403409), while its gaps are usually too narrow, and its spin splittings have had only one test against measurement (Sakano et al., arXiv:1205.3005)."}, "notes": ["The bands, and so the gap, were made self-consistent with spin–orbit coupling, with no atom moved.", "The crystal has an inversion, which with time reversal keeps every level twofold, so no band's spins are split.", "Coordinates of k are in the reciprocal axes of the conventional cell.", "The remaining notes are on the crystal's structure and ground state.", "The gap in r²SCAN+rVV10 is typically 20 to 30% too narrow, by our tests."], "values": {"r²SCAN_gap_without_the_coupling_eV": 2.76, "r²SCAN_gap_with_the_coupling_eV": 2.75, "valence_top_at": "near k = (−0.11, 0.25, 0.13)", "conduction_bottom_at": "zone-boundary point k = (0.5, 0, −0.5)", "valence_spin_splitting_meV": 0, "valence_spin_splitting_coefficient_α_eV_Å": 0, "conduction_spin_splitting_meV": 0, "conduction_spin_splitting_coefficient_α_eV_Å": 0}, "structure": {"cell": {"a": 7.937, "b": 7.759, "c": 8.572, "alpha": 66.21, "beta": 84.49, "gamma": 67.46}, "sites": [["Ca", "2i", 0.2282, 0.066, 0.4782], ["Mo", "2i", 0.03, 0.7799, 0.942], ["Mo", "2i", 0.3732, 0.2267, 0.7957], ["Se", "2i", 0.2248, 0.7348, 0.3265], ["Se", "2i", 0.4519, 0.7434, 0.847], ["O", "2i", 0.0485, 0.2547, 0.218], ["O", "2i", 0.0942, 0.8267, 0.4592], ["O", "2i", 0.0985, 0.894, 0.1304], ["O", "2i", 0.1697, 0.2328, 0.9233], ["O", "2i", 0.1985, 0.5547, 0.0613], ["O", "2i", 0.2175, 0.8784, 0.7916], ["O", "2i", 0.2684, 0.2691, 0.6098], ["O", "2i", 0.3721, 0.8607, 0.2994], ["O", "2i", 0.3919, 0.45, 0.7667], ["O", "2i", 0.4772, 0.9003, 0.9352], ["O", "2i", 0.4815, 0.1656, 0.3484]], "relaxed_in": "r²SCAN+rVV10", "starting_structure": "a guess, made by putting other elements into another crystal's structure, and relaxing or resizing it with learned potentials"}, "ground_state": {"method": "r²SCAN+rVV10", "program": "dft", "energy_above_hull_meV_per_atom": 2, "magnetic_order": "none"}, "notes_on_the_results": {"notes": ["Without the coupling, neither edge is a threefold level that lies clear of the other bands, so no split-off energy is given."]}, "run_times": {"this_property": ["r²SCAN single point, 2 runs (32 atoms): 12 s (3×3×3 k-mesh) and 28 s (100 k-points) on 16 vCPUs (AMD EPYC).", "r²SCAN single point with band energies, 3 runs (32 atoms, 3×3×3 k-mesh): from 16 s (bands at 30 k-points) to 32 s (bands at 121 k-points) on 16 vCPUs (AMD EPYC), summing to 67 s.", "r²SCAN+SOC single point with band energies (32 atoms, 3×3×3 k-mesh, with a search for the band edges over many further k-points): 29 s on 16 vCPUs (AMD EPYC).", "Together these used 36 vCPU-minutes."]}}